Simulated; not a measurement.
{"formula": "PrRuO3", "space_group": "Pnma", "property": "magnetic ordering temperature, exchange couplings and magnons", "method": {"name": "r²SCAN fit to collinear orders' energies, with a classical Monte Carlo", "program": "Our DFT code and UppASD 6.0.2", "known_error": "On insulators in our tests, it came within a quarter of the measured ordering temperature for 8 of 17, and was mostly too high."}, "notes": ["These values belong to the calculated collinear order, which may well not be the real one, and another order would have others.", "The couplings are from the energies of collinear orders, with the relaxed crystal held. 20 runs were made, in cells of up to 40 atoms. The k-meshes have 36 to 72 points.", "The magnons are from linear spin-wave theory without anisotropy.", "The Curie–Weiss temperature is much rougher than an ordering temperature, and can have the wrong sign where couplings compete.", "A coupling's neighbours are the number of such pairs that an atom of its first site has, on average.", "With the same couplings, quantum spins S would have mean-field and Curie–Weiss temperatures (S + 1)/S times as large as these classical ones.", "The remaining notes are on the crystal's structure and ground state.", "Pr is calculated as trivalent, with its 4f electrons held in the core, so their moment and levels are left out. Its PAW file is pslibrary's, regenerated with an added f projector that was set by agreement with VASP.", "Pr's filled 4f level can really lie above the anions' bands, and narrow the gap greatly.", "r²SCAN can choose the wrong magnetic order, or give one to a crystal that really has none."], "caution": "Some of these results are doubtful; see the notes after them.", "values": {"neel_temperature_without_4f_moments_K": 72, "mean_field_temperature_without_4f_moments_K": 139, "curie_weiss_temperature_without_4f_moments_K": 22, "model_keeps_the_order": true, "magnon_bandwidth_meV": 114, "fastest_magnon_speed_km_per_s": 18, "slowest_magnon_speed_km_per_s": 9.0, "mean_spins_with_what_they_induce_μB": {"Ru": 1.0}, "chief_couplings": [{"pair": "Ru–Ru", "distance_Å": 3.87, "neighbours": 2, "spins": "opposed", "J_meV": -14.0}, {"pair": "Ru–Ru", "distance_Å": 4.02, "neighbours": 4, "spins": "parallel", "J_meV": 5.2}, {"pair": "Ru–Ru", "distance_Å": 5.58, "neighbours": 4, "spins": "opposed", "J_meV": 1.7}, {"pair": "Ru–Ru", "distance_Å": 5.58, "neighbours": 4, "spins": "opposed", "J_meV": 1.5}]}, "structure": {"cell": {"a": 6.017, "b": 7.743, "c": 5.332}, "sites": [["Pr", "4c", 0.0731, 0.25, 0.4723], ["Ru", "4a", 0, 0, 0], ["O", "4c", 0.4589, 0.25, 0.6011], ["O", "8d", 0.1953, 0.5472, 0.688]], "relaxed_in": "r²SCAN", "starting_structure": "a calculated one from the Materials Project"}, "ground_state": {"method": "r²SCAN", "program": "our DFT code", "energy_above_hull_meV_per_atom": 49, "magnetic_order_without_4f_moments": "antiferromagnetic"}, "notes_on_the_results": {"notes": ["They are fitted to E = −Σ J e·e over pairs of unit vectors, so a positive J favours parallel spins. There are 7 couplings, out to 6.6 Å, which take in those of longer bonds. Of the couplings, 3 are too small to tell from none, and taken as none. The fit misses the energies by 1.9 meV per spin, where those energies span 45 meV per spin. So large a misfit could hide weak couplings that matter, so the results are rough. The 4f spins of Pr are left out, since those electrons are held in the core. So these results are for the other spins alone. In the real crystal the 4f spins couple to those, which can change the order, its temperature and its magnons, most where the other spins' own couplings are weak.", "All of one atom's couplings add up to: Ru +36.0 meV. In such a sum each counts as positive where it favours this order. In the model, parallel spins lie 15 meV per spin above this order, with the structure held.", "In the model this order is stable against every small turn, so no spiral, canting or other order lies lower.", "The remaining notes are on the crystal's structure and ground state.", "Against the structure on which the magnetic orders were first compared, the lowest one's relaxation shifts atoms by up to 0.06 Å.", "Without a U, the gap in r²SCAN of a compound with moments on an open d shell can be several times too narrow.", "The ground state leaves out spin–orbit coupling, which is strong on Ru, and can change or remove the moments, and with them the order and any gap."]}, "run_times": {"this_property": ["Our DFT code, r²SCAN single point, 19 runs (spin-polarised): from 12 s (20 atoms, 72 k-points) to 45 s (40 atoms, 36 k-points) on 16 vCPUs (AMD EPYC), summing to 8.3 min.", "Our DFT code, r²SCAN single point (20 atoms, 72 k-points, spin-polarised): 22 s on 4 vCPUs (AMD EPYC).", "UppASD, classical Heisenberg Monte Carlo temperature scan with the model's ground state and spin waves (4 spins and 28 couplings per cell, supercells of some thousands of spins): 17 s on 16 vCPUs (AMD EPYC).", "Together these used 2.3 vCPU-hours."]}}